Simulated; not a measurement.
{"formula": "SrAgAs", "space_group": "P6_3/mmc", "property": "refractive index and optical absorption", "method": {"name": "r²SCAN by independent particles, moved to HSE06's gap, without excitons, local fields, phonons or spin–orbit coupling", "program": "dft"}, "notes": ["Optical spectrum by independent particles, in the DFT code with r²SCAN, without excitons, local fields, phonons or spin–orbit coupling. Every transition is moved up by 0.26 eV, which makes the least direct gap 0.36 eV, as in HSE06. That is also its band gap."], "caution": "Some of these results are doubtful; see the notes after them.", "values": {"refractive_index_at_589_nm": null, "onset_of_direct_absorption_at_1_per_μm_eV": null}, "structure": {"cell": {"a": 4.537, "c": 8.383}, "sites": [["Sr", "2a", 0, 0, 0], ["Ag", "2c", "1/3", "2/3", 0.25], ["As", "2d", "1/3", "2/3", 0.75]], "relaxed_in": "r²SCAN", "starting_structure": "a calculated one from the Open Quantum Materials Database"}, "ground_state": {"method": "r²SCAN", "program": "dft", "energy_above_hull_meV_per_atom": 0, "magnetic_order": "none"}, "notes_on_the_results": {"notes": ["The unshifted direct gap is under 0.15 eV. The dipoles grow as one over that gap, and a shift doesn't shrink them, so the absorption near the edge can be far too high. So none of the figures in these notes is given as a value.", "The transition across r²SCAN's least direct gap, at Γ, is allowed: its Kane energy 2|p|²/m is 7.56 eV, as a mean over polarisations (11 across c and 0.00 along c). That is summed over the 2 transitions within about 0.03 eV of the lowest.", "Averaged over polarisations, absorption reaches 1 per μm (10⁴ cm⁻¹) at 0.37 eV, which is 0.01 eV above the band gap of 0.36 eV, and 10 per μm at 1.79 eV. At 589 nm (2.10 eV) it is 13 per μm.", "Some polarisation reaches 1 per μm at 0.36 eV, and at 2.05 eV all of them do, a spread of 1.69 eV. By axis, it is first reached at 0.36 eV across c and 2.05 eV along c.", "Up to 7 eV, the mean ε₂, smoothed by 0.1 eV, has a peak of 24 at 2.9 eV.", "With the ions held, the mean permittivity is 13.37 in the static limit, for a long-wave index of 3.66 and a birefringence of 1.002. At 589 nm the mean refractive index is 3.71 (3.79 across c and 3.60 along c), with a birefringence of 0.196. That photon's energy lies above the direct gap, so the index there is the real part of a complex one, and can change fast with the wavelength. The mean index rises by 0.7869 from 656 to 486 nm, for an Abbe number of 3.4, which doesn't count, since the crystal absorbs at or near those wavelengths.", "Sunlight (AM1.5G) offers 67.5 mA/cm² above the band gap of 0.36 eV, of which a film 500 nm thick on a mirror, with no reflection at its front, absorbs 66.2. With only the radiative loss of a perfect absorber with that gap, the film's efficiency would be 7.5%.", "The shift exceeds the gap that it corrects, so the strength of the absorption near the edge is uncertain.", "The remaining notes are on the crystal's structure and ground state.", "The crystal's relaxation began in space group Pnma with 12 atoms in the primitive cell, and ended within 0.03 Å of the higher symmetry of space group P6_3/mmc.", "Learned potentials relaxed some other structures of this formula and put them higher, and DFT didn't calculate them, so one may still be lower.", "In r²SCAN, a gap as narrow as this crystal's is often half the real one, or less."], "on_the_method": {"known_error": "Our tests don't cover a spectrum that fails its checks."}}, "run_times": {"this_property": ["HSE06 single point (6 atoms, 144 k-points): 12 s on 16 vCPUs (AMD EPYC).", "HSE06 single point with band energies, 2 runs (6 atoms, 144 k-points, bands at 3 k-points): 24 to 34 s each on 16 vCPUs (AMD EPYC).", "r²SCAN single point with independent-particle optics (6 atoms, 320 k-points, 82 bands, k·p interpolation between the k-points): 28 s on 4 vCPUs (AMD EPYC).", "r²SCAN single point with independent-particle optics (6 atoms, 320 k-points, 1 k-point for the optics, 19 empty bands): 11 s on 4 vCPUs (AMD EPYC).", "Together these used 21 vCPU-minutes."]}}